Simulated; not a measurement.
{"formula": "Mg5Au", "space_group": "P-62m", "property": "electric field gradients and quadrupole couplings", "method": {"name": "r²SCAN", "program": "dft", "known_error": "These runs use's own PAW data, which differ from the ground state's."}, "notes": ["The gradients are for atoms at rest. Vzz is the tensor's principal value of largest size. A coupling is the size of eQVzz/h, for the isotope's tabulated quadrupole moment Q (Stone, IAEA, INDC(NDS)-0833, 2021). A site's number counts its element's sites in the structure's order.", "Spin–orbit coupling is left out, which can move the gradients at and beside Au. In our tests it moved some heavy elements' by next to nothing, and Bi's in Bi₂Se₃ by over half."], "caution": "Some of these results are doubtful; see the notes after them.", "structure": {"cell": {"a": 5.314, "c": 4.87}, "sites": [["Mg", "2c", "1/3", "2/3", 0], ["Mg", "3g", 0.3164, 0, 0.5], ["Au", "1a", 0, 0, 0]], "relaxed_in": "r²SCAN", "starting_structure": "a calculated one from the Open Quantum Materials Database"}, "values": {"sites": {"Mg1": {"Vzz_1e21_V_per_m2": -0.07, "asymmetry": 0.0, "isotope": "25Mg", "quadrupole_coupling_size_MHz": 0.322, "highest_NQR_line_MHz": 0.096}, "Mg2": {"Vzz_1e21_V_per_m2": 0.17, "asymmetry": 0.57, "isotope": "25Mg", "quadrupole_coupling_size_MHz": 0.798, "highest_NQR_line_MHz": 0.227}, "Au": {"Vzz_1e21_V_per_m2": -4.33, "asymmetry": 0.0, "Vzz_axis": "along c", "isotope": "197Au", "quadrupole_coupling_size_MHz": 57.2, "highest_NQR_line_MHz": 28.6}}}, "ground_state": {"method": "r²SCAN", "program": "dft", "energy_above_hull_meV_per_atom": 67, "magnetic_order": "none"}, "notes_on_the_results": {"notes": ["By Löwdin's projections in the DFT code, Au's d orbitals hold 9.81 electrons, and dxy + dx²−y² − (dxz + dyz)/2 − dz² is +0.01, with z along the axis of Vzz. These counts move charge from anions to cations, so they compare only between sites with like neighbours, and to about 0.03 electron. A positive imbalance makes Vzz more positive, but uneven p orbitals, which aren't counted, often outweigh it.", "The gradient at Au is less sure than the known error says. Those of linear gold(I) were 11 to 38% too small, and those of square-planar gold(III) up to 1.9 mm/s off, most of all where the measured one is near zero.", "At Mg1 and Mg2, a coarser mesh of k-points may change the gradient by up to a quarter, or by 0.04 × 10²¹ V/m² where it is small."]}, "run_times": {"this_property": ["r²SCAN single point with electric field gradients (6 atoms, 4,352 k-points): 36 s on 4 vCPUs (Intel Xeon).", "r²SCAN single point with electric field gradients on a coarser k-mesh as a check (6 atoms, 1,872 k-points): 14 s on 4 vCPUs (Intel Xeon).", "r²SCAN single point (6 atoms, 10×10×10 k-mesh): 13 s on 4 vCPUs (AMD EPYC).", "Together these used 4.2 vCPU-minutes."]}}